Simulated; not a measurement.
{"formula": "Cu2AgGa2", "space_group": "Cmmm", "property": "Bader charges", "method": {"name": "r²SCAN, with Bader's analysis of the density", "program": "our DFT code", "known_error": "In our tests on over 100 crystals, our DFT code's and VASP's mean charges of an element differed by 0.01 e in the median, and by about 0.3 e at most, in perchlorates, where our DFT code's match a calculation with all the electrons."}, "notes": ["A Bader charge is not an oxidation state: in a salt it's usually smaller, and in an alloy it also counts how the atoms share the space.", "Our own script averages the atoms' charges, and gives any maximum of the density on a bond between two like atoms of a non-metal or metalloid to those atoms.", "Electrons between the atoms, as in an electride, count as an atom's unless the density has a maximum there."], "structure": {"cell": {"a": 2.765, "b": 13.397, "c": 4.102}, "sites": [["Cu", "4i", 0, 0.3279, 0], ["Ag", "2a", 0, 0, 0], ["Ga", "4j", 0, 0.147, 0.5]], "relaxed_in": "r²SCAN", "starting_structure": "a calculated one from the Alexandria database"}, "values": {"mean_charges_e": {"Cu": -0.12, "Ag": -0.12, "Ga": 0.18}, "mean_basin_volumes_Å3": {"Cu": 12.6, "Ag": 19.1, "Ga": 15.8}}, "ground_state": {"method": "r²SCAN", "program": "our DFT code", "energy_above_hull_meV_per_atom": 96, "magnetic_order": "none"}, "run_times": {"this_property": ["Our DFT code, r²SCAN single point with Bader charges (5 atoms, 1,120 k-points): 19 s on 4 vCPUs (AMD EPYC)."]}}